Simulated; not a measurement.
{"formula": "Fe3Si", "space_group": "Fm-3m", "property": "sound speeds, the Debye temperature, and rough estimates of the thermal conductivity", "method": {"name": "Christoffel's equation for sound, starting from the crystal as relaxed in PBE+D3", "program": "dft", "run_in": "PBE+D3", "by_quantity": ["Debye temperature, longitudinal speed of sound, transverse speed of sound: PBE+D3, from the elastic constants"], "in_general": "The elastic constants, from strained cells in the ground state's own method, give the speeds and the Debye temperature. Cahill's model gives the conductivity of a glass, and Slack's formula a rough one for the crystal, with no scattering calculated and the anharmonicity guessed from Poisson's ratio. In our test on 51 measured crystals, with r²SCAN's elastic constants, Slack's was typically off by a factor of 2.6, either way. The ground state's own program gives the stresses. Our own scripts fit the elastic constants to them, and apply the published formulas."}, "structure": {"cell": {"a": 5.547}, "sites": [["Fe", "4a", 0, 0, 0], ["Fe", "8c", 0.25, 0.25, 0.25], ["Si", "4b", 0.5, 0.5, 0.5]], "relaxed_in": "PBE+D3", "starting_structure": "a measured one from the Crystallography Open Database"}, "values": {"longitudinal_sound_speed_of_a_polycrystal_in_km/s": 6.94, "shear_sound_speed_of_a_polycrystal_in_km/s": 3.79, "Debye_mean_of_the_sound_speeds_in_km/s": 4.16, "highest_sound_speed_in_any_direction_in_km/s": 7.57, "lowest_sound_speed_in_any_direction_in_km/s": 2.84, "acoustic_impedance_of_a_polycrystal_in_MRayl": 52.8, "Debye_temperature_from_the_elastic_constants_in_K": 563, "least_lattice_thermal_conductivity_at_300_K_by_Cahill's_model_in_W/(m_K)": 1.33, "lattice_thermal_conductivity_at_300_K_by_Slack's_formula_in_W/(m_K)": null}, "notes_on_the_results": {"notes": ["Sound, from the elastic constants by the DFT code's PBE+D3: in a polycrystal 6.94 km/s lengthwise and 3.79 in shear, from a bulk modulus of 220 GPa, a shear modulus of 110 GPa and a density of 7.61 g/cm³. Its acoustic impedance is 52.8 MRayl.", "The three waves' speeds in km/s are 6.30, 4.61 and 4.61 along a. Over all directions they range from 2.84 to 7.57.", "Debye temperature: 563 K, from a mean speed of 4.16 km/s, which is over the single crystal's directions and weights the slowest waves most.", "Cahill's model gives 1.33 W/(m K) at 300 K for the conductivity that its lattice would have as a glass, which is roughly the least that it could have.", "In PBE+D3 it is a metal, whose electrons carry and scatter heat, so Slack's estimate is left out."]}, "run_times": {"this_calculation": ["PBE+D3 relaxation in a fixed cell for the elastic constants, 3 runs (4 atoms, 19×19×19 k-mesh, spin-polarised): from 4 s (1 step) to 60 s (3 steps) on 16 vCPUs, summing to 1.8 min."]}}